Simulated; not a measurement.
{"formula": "Na6HgCl8", "space_group": "Fm-3m", "property": "Bader charges", "method": {"name": "r²SCAN, with Bader's analysis of the density", "program": "our DFT code", "known_error": "In our tests on over 100 crystals, our DFT code's and VASP's mean charges of an element differed by 0.01 e in the median, and by about 0.3 e at most, in perchlorates, where our DFT code's match a calculation with all the electrons."}, "notes": ["Sites are numbered by element in the order of the structure's list, and are given only where an element's atoms differ by 0.05 e or more.", "A Bader charge is not an oxidation state: in a salt it's usually smaller, and in an alloy it also counts how the atoms share the space.", "Our own script averages the atoms' charges, and gives any maximum of the density on a bond between two like atoms of a non-metal or metalloid to those atoms.", "The values leave out spin–orbit coupling.", "The remaining notes are on the crystal's structure and ground state.", "The gap of a halide in r²SCAN is typically 25 to 35% too narrow, by our tests."], "values": {"mean_charges_e": {"Na": 0.88, "Hg": 0.93, "Cl": -0.78}, "charges_of_unlike_sites_e": {"Cl1": -0.88, "Cl2": -0.75}, "mean_basin_volumes_Å3": {"Na": 9.2, "Hg": 19.7, "Cl": 34.4}}, "structure": {"cell": {"a": 11.231}, "sites": [["Na", "24d", 0, 0.25, 0.25], ["Hg", "4a", 0, 0, 0], ["Cl", "8c", 0.25, 0.25, 0.25], ["Cl", "24e", 0.24, 0, 0]], "relaxed_in": "r²SCAN", "starting_structure": "a calculated one, made by putting other elements into a structure from the Materials Project or the Crystallography Open Database and relaxing it with the learned potential PET-OMat"}, "ground_state": {"method": "r²SCAN", "program": "our DFT code", "energy_above_hull_meV_per_atom": 3, "magnetic_order": "none"}, "run_times": {"this_property": ["Our DFT code, r²SCAN single point with Bader charges (15 atoms, 5×5×5 k-mesh): 12 s on 4 vCPUs (Intel Xeon)."]}}